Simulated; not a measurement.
{"formula": "Nb3SeS3", "space_group": "P6_3/m", "property": "orbital make-up of the electronic states", "method": {"name": "r²SCAN, with Löwdin's projections of the states", "program": "our DFT code", "known_error": "In our tests on 61 crystals, our DFT code and VASP agreed within 0.05 eV on a centre and 1 point on a share nine times in ten, but another choice of orbitals often changes a share by 10 to 60% of itself, and typically moves a centre by 0.1 eV, or by 0.3 for an early metal's d and 0.7 for a metal's p."}, "notes": ["Our DFT code projects the states on free atoms' orbitals, made orthogonal by Löwdin's method, and our own script averages over energy, so counts and shares are approximate.", "A shell's centre is the mean energy of the middle 80% of its filled states, over all its element's atoms, and its marks are the means around their 10% and 90% points. Its count includes its share of the bonds, so a formally empty shell has one too.", "Energies are from the Fermi level, and states are counted down to −17 eV. A shell may have gaps between its marks, so its centre is a mean and needn't be a level. Weight in a distant band can pull a mark far out, and the centre too.", "Densities of states are of both spins, and are converged to about 5%, except beside narrow peaks and in dips. Those at the Fermi level are averaged over about 0.1 eV, so beside a steep edge they take in its tail.", "The rest of the states lies in shells that aren't named, such as most elements' outer s, or in no orbital, as between the atoms. Most metals' empty p shells aren't projected on, so their neighbours' counts and shares take in part of that weight.", "These states are calculated without spin–orbit coupling, which would split Se 4p."], "values": {"filled_shells": {"Nb 4d": {"electrons_per_atom": 4.2, "centre_eV": -2.83, "lower_mark_eV": null, "upper_mark_eV": -0.3}, "Se 4p": {"electrons_per_atom": 4.4, "centre_eV": -4.71, "lower_mark_eV": -6.6, "upper_mark_eV": -2.2}, "S 3p": {"electrons_per_atom": 4.4, "centre_eV": -3.96, "lower_mark_eV": -5.7, "upper_mark_eV": -2.2}}, "states_at_the_fermi_level_per_eV_per_atom": 0.44, "mean_states_per_eV_per_atom_in_ranges_from_the_fermi_level": {"−1.5 to 0 eV": 0.64, "−0.3 to 0 eV": 0.67, "0 to 0.3 eV": 0.24, "0 to 1.5 eV": 0.24}, "shares_at_the_fermi_level_percent": {"Nb 4d": 74, "S 3p": 13, "Se 4p": 8, "the rest": 4}, "states_at_the_fermi_level_per_eV_per_atom_of_its_element": {"Nb 4d": 0.77, "Se 4p": 0.26, "S 3p": 0.13}}, "structure": {"cell": {"a": 9.824, "c": 3.442}, "sites": [["Nb", "6h", 0.4799, 0.104, 0.25], ["Se", "2c", "1/3", "2/3", 0.25], ["S", "6h", 0.3517, 0.2891, 0.25]], "relaxed_in": "r²SCAN", "starting_structure": "a calculated one, made by putting other elements into a structure from the Materials Project or the Crystallography Open Database and relaxing it with the learned potential PET-OMat"}, "ground_state": {"method": "r²SCAN", "program": "our DFT code", "energy_above_hull_meV_per_atom": 38, "magnetic_order": "none"}, "notes_on_the_results": {"notes": ["Part of Nb 4d lies far down, among the s bands, which pull its lower mark down to −8.4 eV, so that isn't given as a value.", "Within 1.5 eV of the Fermi level the density of states, per eV and atom and averaged over about 0.1 eV, is highest (0.92) at −1.40 eV. It stays above half of that from −1.53 to −0.93 eV, which reaches beyond those 1.5 eV. Within 1.5 eV of the Fermi level it is lowest (0.12) at +0.95 eV."]}, "run_times": {"this_property": ["Our DFT code, r²SCAN single point with density of states (14 atoms, 160 k-points, 1,216-point k-mesh for the density of states): 21 s on 16 vCPUs (AMD EPYC)."]}}